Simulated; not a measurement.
{"formula": "ErAgPb", "space_group": "P-62m", "property": "Raman spectrum", "method": {"name": "harmonic modes at Γ, from force constants by perturbation theory in r²SCAN", "program": "Our DFT code, with our own scripts for the modes and their symmetries", "known_error": "In our tests on 8 metals, half of 23 measured Raman lines were met within 2.1%, but three were 13 to 15% off."}, "notes": ["The lines' areas aren't calculated.", "The k-points can move a metal's low modes far: in our tests a denser mesh raised one by half in one metal, and made a large imaginary one real in another.", "The vibrations are calculated without spin–orbit coupling, which can shift them with such heavy atoms.", "Our tests of these vibrations against measurement had no crystal with a partly filled 4f shell in the core.", "The remaining notes are on the crystal's structure and ground state.", "A real form can lie above another if it is made at high pressure or temperature. DFT can also misrank two forms, as r²SCAN puts rutile above anatase, and hcp Co above bcc.", "Er is calculated as trivalent, with its 4f electrons held in the core, so their moment and levels are left out. Its PAW file is pslibrary's, regenerated with an added f projector that was set by agreement with VASP.", "The ground state's values with spin–orbit coupling are our DFT code's without it, plus the changes that VASP finds in r²SCAN, since our DFT code can't add it with our PAW files that hold 4f electrons in the core."], "caution": "Some of these results are doubtful; see the notes after them.", "structure": {"cell": {"a": 7.456, "c": 4.486}, "sites": [["Er", "3f", 0.4267, 0, 0], ["Ag", "3g", 0.7527, 0, 0.5], ["Pb", "1a", 0, 0, 0], ["Pb", "2d", "1/3", "2/3", 0.5]], "relaxed_in": "r²SCAN", "starting_structure": "a calculated one from the Materials Project"}, "values": {"lines_allowed_by_symmetry": 10, "strongest_line_cm-1": null, "strongest_line_percent_of_area": null, "strongest_line_efficiency_1e-9_per_cm_per_sr": null, "total_efficiency_1e-9_per_cm_per_sr": null, "lines": [{"frequency_cm-1": 50, "symmetry": "E′", "kinetic_energy_and_motion": "Ag 51%, Pb 46%"}, {"frequency_cm-1": 64, "symmetry": "A1′", "kinetic_energy_and_motion": "Er 98%"}, {"frequency_cm-1": 71, "symmetry": "E′", "kinetic_energy_and_motion": "Er 49%, Pb 46%"}, {"frequency_cm-1": 73, "symmetry": "E″", "kinetic_energy_and_motion": "Ag 89%"}, {"frequency_cm-1": 87, "symmetry": "E″", "kinetic_energy_and_motion": "Er 89%"}, {"frequency_cm-1": 88, "symmetry": "E′", "kinetic_energy_and_motion": "Er 59%, Ag 25%, Pb 16%"}, {"frequency_cm-1": 111, "symmetry": "E′", "kinetic_energy_and_motion": "Pb 46%, Er 38%, Ag 16%"}, {"frequency_cm-1": 119, "symmetry": "A1′", "kinetic_energy_and_motion": "Ag 98%"}, {"frequency_cm-1": 132, "symmetry": "E′", "kinetic_energy_and_motion": "Pb 55%, Ag 33%"}, {"frequency_cm-1": 138, "symmetry": "E′", "kinetic_energy_and_motion": "Ag 48%, Pb 47%"}], "optical_modes_by_where_symmetry_allows_them": {"Raman": "2A1′ + 2E″", "infrared": "3A2″", "Raman and infrared": "6E′", "neither Raman nor infrared": "A1″ + 2A2′"}}, "ground_state": {"method": "r²SCAN", "program": "our DFT code", "energy_above_hull_meV_per_atom": 23, "magnetic_order_without_4f_moments": "none"}, "notes_on_the_results": {"notes": ["In r²SCAN the crystal has no gap, so any laser would be in resonance.", "A separate calculation of its harmonic spectrum, by frozen waves, found no imaginary mode at its own wavevectors.", "The remaining notes are on the crystal's structure and ground state.", "The crystal lies 23 meV per atom above another structure of this formula, one built by analogy with a form of HoAgPb, in space group P6_3mc."]}, "run_times": {"this_property": ["Our DFT code, r²SCAN DFPT Γ-point phonons with their ground state (9 atoms, 539 k-points): 32 min on 16 vCPUs (Intel Xeon)."]}}